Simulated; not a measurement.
{"formula": "YAgSb2", "space_group": "P4/nmm", "property": "optical response and colour of a metal", "method": {"name": "r²SCAN", "program": "dft", "known_error": "In our tests on 21 metals, its reflectance near 633 nm missed the measured one by 4 percentage points in the median, but by 19 to 28 in copper, TiN and AuAl₂, and in an earlier test by 38 in VN."}, "notes": ["The spectrum is that of independent particles, without local fields or spin–orbit coupling. The free electrons' damping isn't calculated, but taken as 0.1 eV. The transitions between bands are smeared by 0.1 eV, and their lifetimes, which would smooth peaks and dips, are left out.", "A reflectance is a flat surface's at normal incidence, and the colour is that of its mirror reflection in daylight. They and ε are means over polarisations. The film is free-standing and has that mean ε, and the sunlight is AM1.5G. The sphere is far smaller than the wavelength, and a value for a range is a mean over photon energy. The dip is the lowest clear local minimum from 390 to 750 nm, and its place is only rough.", "r²SCAN puts the filled d bands of Ag too high, so any transitions from them begin too low, in a true metal by some tenths of an eV.", "The lowest plasmon is taken as the first energy at which ε₁ rises through zero with an ε₂ under 2, or under 5 if that zero is sharp. The strongest peak of energy loss can lie far higher. Over 8 eV ε₁ often grazes zero, so the plasmon can be many eV wide, and another zero could have counted. Its energy hasn't been tested against measurement."], "values": {"unscreened_plasma_energy_of_free_electrons_eV": 4.53, "least_unscreened_plasma_energy_over_polarisations_eV": 1.85, "polarisation_of_plasmon_and_onset": "across c", "lowest_plasmon_eV": 14.87, "interband_onset_eV": null, "reflectance_percent": {"450 nm": 46, "550 nm": 46, "633 nm": 47, "650 nm": 47}, "permittivity_at_633_nm": {"ε1": 5.4, "ε2": 15}, "dip_in_reflectance": {"wavelength_nm": 510, "reflectance_percent": 44}, "interband_ε2": {"0.5 eV": 28, "0.75 eV": 18, "1 eV": 13, "1.25 eV": 14, "1.5 eV": 17, "2 eV": 16, "3 eV": 16, "5 eV": 7.9}, "colour_CIELAB": {"L*": 73, "a*": 2, "b*": 0, "C*": 2}, "sunlight_absorbed_by_an_opaque_piece_percent": 46, "daylight_through_a_10_nm_film_percent": 28, "width_of_hyperbolic_range_eV": 0.49, "absorption_of_a_small_sphere_in_water_um2_per_um3": {"400 to 700 nm": 14, "700 to 1350 nm": 6.4}, "mean_interband_ε2_from_800_to_2500_nm": 17}, "structure": {"origin_choice": 2, "cell": {"a": 4.289, "c": 10.706}, "sites": [["Y", "2c", 0.25, 0.25, 0.2676], ["Ag", "2a", 0.75, 0.25, 0], ["Sb", "2b", 0.75, 0.25, 0.5], ["Sb", "2c", 0.25, 0.25, 0.8197]], "relaxed_in": "r²SCAN", "starting_structure": "a calculated one from the Materials Project"}, "ground_state": {"method": "r²SCAN", "program": "dft", "energy_above_hull_meV_per_atom": 0, "magnetic_order": "none"}, "notes_on_the_results": {"notes": ["The free electrons' plasma energy is 4.53 eV (5.4 across c and 1.9 along c). The plasmon is given for light polarised across c, where the crystal conducts best. That polarisation's ε₁ first rises through zero at 1.87 eV, but with an ε₂ of 13 that is too damped to count as a plasmon. The lowest zero that is sharp, or has little loss, is the plasmon at 14.87 eV.", "Up to 8 eV, the mean ε₂ of the transitions between bands has a local peak of 17 at 1.5 eV. For light polarised across c, the ε₂ of the transitions between bands is already over 1 at 0.3 eV, the lowest energy that is looked at, so no onset is given. A clear window, in which it stays under 1 just above the plasmon, is looked for only where the plasmon lies under 5 eV.", "At 633 nm, depending on the polarisation, it reflects 46% across c and 49% along c, a contrast of 3 points.", "The absorption of a small sphere of it in water has no strong, clear peak between 0.5 and 5 eV, but rises to 68 μm² per μm³ by 5 eV. The sphere's plasmon needs ε₁ near −3.5 and a small ε₂.", "From 0.60 eV to 1.09 eV the crystal is hyperbolic: ε₁ is negative for one polarisation and positive for another, and in both larger in size than ε₂. The loss matters least at 0.73 eV, where ε is −53 + 31i across c and 15 + 9.1i along c. Its lower end is set by the positive ε₁, where ε is 11 + 11i along c. Its upper end is set by the negative ε₁, where ε is −15 + 15i across c."]}, "run_times": {"this_property": ["r²SCAN single point with independent-particle optics (8 atoms, 294 k-points, 65 empty bands): 16 min on 4 vCPUs (AMD EPYC)."]}}